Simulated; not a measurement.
{"formula": "ZrPd9Al2", "space_group": "P4/mmm", "property": "plasma frequency and Fermi velocity", "method": {"name": "r²SCAN", "program": "The DFT code and BoltzTraP2 26.3.1", "known_error": "In our tests on 28 metals, its plasma frequencies missed the measured ones by 13% in the median and were mostly too high, most of all in the magnets Fe and FeSn, at 1.7 and 2.6 times the measured."}, "notes": ["BoltzTraP2 interpolated the bands from 4908 irreducible k-points. The sums over the Fermi surface are at 300 K, without spin–orbit coupling. The plasma frequency is Drude's, unscreened. All electrons are taken to have one mean free path λ, which isn't calculated. Correlations that make electrons heavier are left out."], "structure": {"cell": {"a": 3.947, "c": 11.568}, "sites": [["Zr", "1a", 0, 0, 0], ["Pd", "1c", 0.5, 0.5, 0], ["Pd", "2e", 0, 0.5, 0.5], ["Pd", "2h", 0.5, 0.5, 0.336], ["Pd", "4i", 0, 0.5, 0.1736], ["Al", "2g", 0, 0, 0.3418]], "relaxed_in": "r²SCAN", "starting_structure": "a calculated one from the Alexandria database"}, "values": {"plasma_frequency_eV": 3.64, "rms_fermi_velocity_1e5_m_per_s": 3.84, "resistivity_times_mean_free_path_1e-16_ohm_m2": 16.8, "lowest_plasma_frequency_eV": 2.94, "highest_plasma_frequency_eV": 3.94, "resistivity_times_mean_free_path_along_best_axis_1e-16_ohm_m2": 15.6, "resistivity_times_mean_free_path_along_worst_axis_1e-16_ohm_m2": 20.1}, "ground_state": {"method": "r²SCAN", "program": "dft", "energy_above_hull_meV_per_atom": 22, "magnetic_order": "none"}, "notes_on_the_results": {"notes": ["The plasma frequency is 3.94 eV in the ab plane and 2.94 along c, with a root mean square of 3.64. On their own k-mesh, these sums have 0.52 states per eV and atom at the Fermi level.", "The resistivity times λ is 15.6 × 10⁻¹⁶ Ω m² in the ab plane and 20.1 along c, with a harmonic mean of 16.8."]}, "run_times": {"this_property": ["r²SCAN single point with band energies (12 atoms, 256 k-points, bands at 56 k-points): 13 s on 4 vCPUs (AMD EPYC).", "r²SCAN single point with band energies, 17 runs (12 atoms, 256 k-points): from 10 s (bands at 126 k-points) to 50 s (bands at 818 k-points) on 16 vCPUs, summing to 6.0 min.", "BoltzTraP2, band interpolation and Boltzmann transport, 5 runs (12 atoms, 10 bands): from 5 s (56 irreducible k-points) to 24 s (1,800 irreducible k-points) on 4 vCPUs (Intel Xeon), summing to 47 s.", "BoltzTraP2, band interpolation and Boltzmann transport (12 atoms, 10 bands, 4,908 irreducible k-points): 1.9 min on 32 vCPUs (AMD EPYC).", "Together these used 2.7 vCPU-hours."]}}